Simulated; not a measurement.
{"formula": "CsErHgS3", "space_group": "Cmcm", "property": "relaxed structure and formation energy", "method": {"name": "r²SCAN+rVV10", "program": "our DFT code"}, "notes": ["A learned potential took the relaxation's first steps, and DFT finished it. No distortion of lower symmetry was looked for, except any that an order of spins or orbitals brings, so the crystal may be unstable against one.", "The values with spin–orbit coupling rest on a further run, with no atom moved. All the others leave it out.", "The hull is built from a list of measured and predicted phases of these elements, in the same method. Most of those were relaxed by a learned potential and then loosely by DFT, which in a few left the potential's cell as it was.", "A label such as S1 counts that element's sites, in the structure's order.", "Our list of phases has no other structure of this formula, so none was compared.", "Er is calculated as trivalent, with its 4f electrons held in the core, so their moment and levels are left out. Its PAW file is pslibrary's, regenerated with an added f projector that was set by agreement with VASP.", "Holding 4f in the core leaves false steps in formation energy from one lanthanide to the next. The energy above the hull mostly cancels these steps. A frozen 4f shell overstates the lanthanides' contraction. In our r²SCAN tests against measured cells, insulators' volumes were typically 2% too large with Pr or Nd and 1 to 2% too small with Dy to Tm, against 0.5% too large with Y, La or Lu.", "The gap in r²SCAN+rVV10 is usually too narrow, but the 4f levels that are left out, above all Pr's and Tb's, can really lie inside a wide gap, and make the real one narrower still.", "Its values with spin–orbit coupling are our DFT code's without it, plus the changes that VASP finds in r²SCAN, since our DFT code can't add it with our PAW files that hold 4f electrons in the core."], "values": {"formation_energy_eV_per_atom": -1.529, "energy_above_hull_meV_per_atom": 16, "band_gap_eV": 2.43, "gap_is_direct": true, "least_direct_gap_eV": 2.43, "density_g_per_cm3": 5.98, "volume_Å3_per_atom": 27.64, "magnetic_order_without_4f_moments": "none", "formation_energy_with_spin_orbit_eV_per_atom": -1.528, "band_gap_with_spin_orbit_eV": 2.41, "least_direct_gap_with_spin_orbit_eV": 2.41, "dimensions_of_bonding": 3, "is_polar": false, "nearest_neighbours_Å": {"Hg–S": 2.45, "Er–S": 2.76, "Cs–S": 3.48}, "neighbours": {"Cs": "8 S (2 at 3.48, 2 at 3.54 and 4 at 3.78 Å) and 2 Hg at 3.79 Å", "Er": "6 S (4 at 2.76 and 2 at 2.77 Å) [ErS₆ octahedron, angles 85 to 95°]", "Hg": "4 S (2 at 2.45 and 2 at 2.64 Å) [HgS₄ tetrahedron, angles 101 to 134°]", "S1": "2 Hg at 2.64 Å, 2 Er at 2.77 Å and 2 Cs at 3.48 Å", "S2": "1 Hg at 2.45 Å, 2 Er at 2.76 Å and 3 Cs (1 at 3.54 and 2 at 3.78 Å)"}, "shortest_distances_of_other_pairs_Å": {"Er–Hg": 3.45}, "lowest_mixture_of_other_formulas": [{"formula": "CsEr3S5", "space_group": "Pnma", "share_of_atoms": 0.5, "formation_energy_eV_per_atom": -2.341, "structure_is_by_analogy": true}, {"formula": "Cs2Hg3S4", "space_group": "Ibam", "share_of_atoms": 0.5, "formation_energy_eV_per_atom": -0.75, "structure_is_from": "the Materials Project"}], "energy_above_that_mixture_meV_per_atom": 16}, "structure": {"cell": {"a": 4.068, "b": 15.415, "c": 10.577}, "sites": [["Cs", "4c", 0, 0.2634, 0.25], ["Er", "4a", 0, 0, 0], ["Hg", "4c", 0, 0.5559, 0.25], ["S", "4c", 0, 0.9469, 0.25], ["S", "8f", 0, 0.382, 0.5364]], "relaxed_in": "r²SCAN+rVV10", "before_relaxation": {"source": "a calculated one from the Open Quantum Materials Database", "space_group": "Cmcm", "cell": {"a": 4.125, "b": 15.82, "c": 10.678}, "sites": [["Cs", "4c", 0, 0.2639, 0.25], ["Er", "4a", 0, 0, 0], ["Hg", "4c", 0, 0.5531, 0.25], ["S", "4c", 0, 0.9464, 0.25], ["S", "8f", 0, 0.3852, 0.5364]]}}, "notes_on_the_results": {"notes": ["Through its 6 S, Er shares edges with 2 Er and 4 Hg, and corners with 2 Er (Er–S–Er 146°). Through its 4 S, Hg shares edges with 4 Er, and corners with 2 Hg (Hg–S–Hg 101°). That count leaves out Cs.", "The formation energy is relative to bcc Cs, hcp Er (taken without spin, though weak 5d moments would lower that metal by about 20 meV per atom in r²SCAN with 4f frozen), solid Hg and orthorhombic S₈.", "No moments survive from a start with parallel spins.", "The band gap is direct, at Γ.", "In VASP's r²SCAN, the gap with spin–orbit coupling is 2.44 eV, against 2.46 eV without it."], "on_the_method": {"known_error": "On compounds with a large volume per atom in our tests, it missed measured formation enthalpies by 0.06 eV per atom and volumes by 1.7% on average. Its competing phases and elements may have used any of our builds. Put on one zero, their energies agreed within 0.13 meV per atom in nine of ten, but about one magnetic run in fifty ended in another state."}}, "run_times": {"relaxation_and_ground_state": ["The learned potential PET-OMat, first guess at the structure, which DFT may not use (12 atoms): 15 s on 4 vCPUs (AMD EPYC).", "Our DFT code, r²SCAN+rVV10 single point, 2 runs (12 atoms): 9 s (120 k-points) and 10 s (48 k-points, spin-polarised) on 4 vCPUs (AMD EPYC).", "Our DFT code, r²SCAN+rVV10 relaxation (12 atoms, 48 k-points, 6 steps): 9 s on 16 vCPUs (AMD EPYC).", "Our DFT code, r²SCAN+rVV10 single point with band energies (12 atoms, 48 k-points, bands at 52 k-points): 6 s on 16 vCPUs (AMD EPYC).", "Our DFT code, r²SCAN+rVV10 single point with band energies (12 atoms, 48 k-points, bands at 4 k-points): 8 s on 4 vCPUs (AMD EPYC)."]}}